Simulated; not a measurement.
{"formula": "CaRuZn", "space_group": "Imma", "property": "electric field gradients and quadrupole couplings", "method": {"name": "r²SCAN", "program": "dft", "known_error": "In our tests on 74 crystals, 83 quadrupole couplings of various elements lay typically 10% from the measured ones, and within 25% four times in five, though small ones can be far off."}, "notes": ["The gradients are for atoms at rest. Vzz is the tensor's principal value of largest size. A coupling is the size of eQVzz/h, for the isotope's tabulated quadrupole moment Q (Stone, IAEA, INDC(NDS)-0833, 2021)."], "caution": "Some of these results are doubtful; see the notes after them.", "structure": {"cell": {"a": 5.154, "b": 5.453, "c": 7.675}, "sites": [["Ca", "4e", 0, 0.25, 0.617], ["Ru", "4c", 0.25, 0.25, 0.25], ["Zn", "4a", 0, 0, 0]], "relaxed_in": "r²SCAN", "starting_structure": "a calculated one from the Alexandria database"}, "values": {"sites": {"Ca": {"Vzz_1e21_V_per_m2": -1.81, "asymmetry": 0.52, "isotope": "43Ca", "quadrupole_coupling_size_MHz": 1.79, "highest_NQR_line_MHz": 0.372}, "Ru": {"Vzz_1e21_V_per_m2": 8.04, "asymmetry": 0.27, "isotope": "101Ru", "quadrupole_coupling_size_MHz": 89.4, "highest_NQR_line_MHz": 26.4}, "Zn": {"Vzz_1e21_V_per_m2": -9.05, "asymmetry": 0.57, "Vzz_axis": "at 29° to its shortest bond (to Ru)", "isotope": "67Zn", "quadrupole_coupling_size_MHz": 26.7, "highest_NQR_line_MHz": 7.58}}}, "ground_state": {"method": "r²SCAN", "program": "dft", "energy_above_hull_meV_per_atom": 0, "magnetic_order": "none"}, "notes_on_the_results": {"notes": ["At Ca and Ru, a coarser mesh of k-points may change the gradient by up to a quarter, or by 0.04 × 10²¹ V/m² where it is small."]}, "run_times": {"this_property": ["r²SCAN single point with electric field gradients (6 atoms, 3,888 k-points): 19 s on 16 vCPUs (AMD EPYC).", "r²SCAN single point with electric field gradients (6 atoms, 1,728 k-points): 25 s on 4 vCPUs (AMD EPYC).", "Together these used 6.7 vCPU-minutes."]}}